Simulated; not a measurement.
{"formula": "BaGd2PtO5", "space_group": "P4/mbm", "property": "magnetic ground state among collinear orders", "method": {"name": "r²SCAN", "program": "dft", "known_error": "On compounds whose moments are Gd's in our tests, it told rightly whether a magnet has a net moment or is an antiferromagnet in 74 of 88, and gave a net moment to 14 of the 68 antiferromagnets."}, "notes": ["The moments are spins alone, and a site's is that within a sphere whose radius is about 0.4 of its atom's shortest bond.", "The values with spin–orbit coupling rest on a further run, with no atom moved and the spins started along c. All the others leave it out.", "The gap in r²SCAN is typically 20 to 30% too narrow, by our tests.", "With spin–orbit coupling a gap in r²SCAN is usually too narrow, so it needn't be nearer the real one than the gap without."], "caution": "Some of these results are doubtful; see the notes after them.", "structure": {"cell": {"a": 6.626, "c": 5.904}, "sites": [["Ba", "2a", 0, 0, 0], ["Gd", "4h", 0.1743, 0.6743, 0.5], ["Pt", "2d", 0, 0.5, 0], ["O", "2b", 0, 0, 0.5], ["O", "8k", 0.3598, 0.8598, 0.2574]], "relaxed_in": "r²SCAN", "starting_structure": "a measured one from the Crystallography Open Database"}, "values": {"magnetic_order": "antiferromagnetic", "kind_of_order_is_decided_in_this_method": true, "net_moment_μB_per_formula_unit": 0.0, "site_moments_μB": {"Gd": [6.84, -6.84]}, "with_spin_orbit": {"sizes_of_spin_moments_μB": {"Gd": 6.81}}, "without_it_on_the_same_k_points": {"sizes_of_spin_moments_μB": {"Gd": 6.84}}, "list_of_orders": [{"order": "spins opposed in none of the Gd–Gd pairs at 3.27 Å, all at 3.46 Å, none at 4.90 Å and all at 5.90 Å", "energy_meV_per_magnetic_atom": -2.8}, {"order": "the ground state's order (spins opposed in none of the Gd–Gd pairs at 3.27 Å, all at 3.46 Å, none at 4.90 Å and none at 5.90 Å)", "energy_meV_per_magnetic_atom": -2.7}, {"order": "spins opposed in none of the Gd–Gd pairs at 3.27 Å, half at 3.46 Å, all at 4.90 Å and all at 5.90 Å", "energy_meV_per_magnetic_atom": -2.0}, {"order": "spins opposed in none of the Gd–Gd pairs at 3.27 Å, half at 3.46 Å, all at 4.90 Å and none at 5.90 Å", "energy_meV_per_magnetic_atom": -1.8}, {"order": "parallel spins", "energy_meV_per_magnetic_atom": 0}]}, "ground_state": {"method": "r²SCAN", "program": "dft", "energy_above_hull_meV_per_atom": 0}, "notes_on_the_results": {"notes": ["By their coarse meshes of k-points, the list's energies can be several meV off.", "Spins are parallel out to 3.27 Å, and opposed in all of the Gd–Gd pairs at 3.46 Å and in none at 4.90 Å. The spins form (100) layers 1.0 to 2.3 Å apart, two up and two down. The pairs that O bridges at over 140° are Gd–O–Gd at 4.90 Å (180°), all parallel.", "This is the lowest state found from 11 collinear starts. The list's distances and energies, per Gd, are from rougher runs with fewer k-points, on the structure relaxed from parallel spins. With the full k-points, and relaxed only where that promised a gain, this state lies 2.7 meV per Gd below parallel spins. The order that is lowest in the list has no final run to set against this one, so the pattern of the opposed spins is in doubt. The list leaves out further states, from −1.4 up."]}}